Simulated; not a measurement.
{"formula": "BaYPuO6", "space_group": "P-31c", "property": "refractive index and optical absorption", "method": {"name": "r²SCAN by independent particles, moved to HSE06's gap, without excitons, local fields, phonons or spin–orbit coupling", "program": "dft", "known_error": "We have no test on magnets, and in our tests on 54 other crystals with direct gaps over 1.2 eV, it missed the refractive index measured below the gap by 3% on average."}, "notes": ["In a magnet one shift for all transitions is crude, and those within an ion's own shell, which colour many such crystals, are missing. With Pu, spin–orbit coupling could lower the edge by anything from almost nothing to about 1.2 eV, and no value from this spectrum is corrected for that. If p, d or f levels of Pu form a band edge, spin–orbit coupling mixes them, which can brighten a weak or forbidden transition, though not one that parity forbids, and can shrink the spread between polarisations. r²SCAN misplaces the f levels of Pu, so the transitions from or to them are unreliable.", "Spin–orbit coupling, which is left out, splits a partly filled f shell, and may change the gap and this spectrum markedly.", "The onsets share the error of HSE06's gap. We have no test on such magnets, and in our tests on four magnetic dioxides of actinides HSE06 missed the measured gap by 0.3 eV on average.", "The remaining notes are on the crystal's structure and ground state.", "A partly filled 5f shell has several states in r²SCAN, and a calculation can end in one that is up to 0.1 eV per atom above the lowest, with another gap and another ranking of the magnetic orders.", "r²SCAN puts the filled 5f levels of plutonium too high and the empty ones too low, so the real gap may be much wider than r²SCAN's, as it was by 1.5 to 2 eV in our tests of three dioxides.", "With spin–orbit coupling a gap in r²SCAN is usually too narrow, so it needn't be nearer the real one than the gap without.", "r²SCAN can choose the wrong magnetic order, or give one to a crystal that really has none."], "caution": "The crystal's structure or ground state is in some doubt; see the notes after the results.", "values": {"refractive_index_at_long_wavelengths": 2.03, "electronic_permittivity": 4.12, "refractive_index_at_589_nm": 2.12, "refractive_index_at_589_nm_by_polarisation": {"across c": 2.17, "along c": 2.02}, "birefringence_at_long_wavelengths": 0.132, "birefringence_at_589_nm": 0.152, "abbe_number": 14, "onset_of_direct_absorption_at_1_per_μm_eV": 3.32, "onset_above_band_gap_eV": 0.09, "onset_of_direct_absorption_at_10_per_μm_eV": 3.67, "direct_absorption_at_589_nm_per_μm": 0, "efficiency_of_an_ideal_solar_cell_0.5_μm_thick_by_direct_absorption_percent": 2.1}, "structure": {"cell": {"a": 5.799, "c": 10.884}, "sites": [["Ba", "2b", 0, 0, 0], ["Y", "2c", "1/3", "2/3", 0.25], ["Pu", "2d", "2/3", "1/3", 0.25], ["O", "12i", 0.0331, 0.3909, 0.6493]], "relaxed_in": "r²SCAN", "starting_structure": "a calculated one from the Alexandria database"}, "ground_state": {"method": "r²SCAN", "program": "dft", "energy_above_hull_meV_per_atom": 62, "magnetic_order": "ferromagnetic", "kind_of_order_is_decided_in_this_method": false}, "notes_on_the_results": {"notes": ["Every transition is moved up by 1.18 eV, which makes the least direct gap 3.27 eV, as in HSE06. The band gap in HSE06 is 3.23 eV, and without phonons nothing is absorbed between the two.", "The transition across r²SCAN's least direct gap, at Γ, is weak: its Kane energy 2|p|²/m is 0.12 eV, as a mean over polarisations (0.02 across c and 0.33 along c). That is summed over the 3 transitions within about 0.03 eV of the lowest. The first transition at that point whose mean Kane energy is 1 eV or more lies 0.94 eV higher.", "Some polarisation reaches 1 per μm at 3.29 eV, and at 3.40 eV all of them do, a spread of 0.10 eV. By axis, it is first reached at 3.40 eV across c and 3.29 eV along c.", "Up to 10 eV, the mean ε₂, smoothed by 0.1 eV, has peaks of 3.8 at 4.2 eV, 4.7 at 6.3 eV, 4.5 at 7.1 eV and 3.2 at 8.3 eV.", "The remaining notes are on the crystal's structure and ground state.", "The ground state's moments on plutonium are the spins alone, without the orbital moments that spin–orbit coupling brings. The real moments on plutonium, and their order, may be quite different, or they may vanish.", "The magnetic order is undecided, since the lowest states are too close to rank with confidence.", "The gap depends on the order: in r²SCAN and on the same k-points, another state, with opposed spins and no net moment, has a gap that is 0.08 eV wider."]}, "run_times": {"this_property": ["HSE06 single point, 2 runs (18 atoms, 32 k-points, spin-polarised): 78 s to 2.2 min each on 16 vCPUs (AMD EPYC).", "PBEsol+U single point, 2 runs (18 atoms, 12 k-points, spin-polarised): 12 to 16 s each on 4 vCPUs (Intel Xeon).", "PBEsol+U search for the lowest filling of the orbitals (18 atoms, 12 k-points, spin-polarised, light settings): 2.0 min on 4 vCPUs (Intel Xeon).", "r²SCAN single point with independent-particle optics, 2 runs (18 atoms, 150 k-points, spin-polarised): 41 s (1 k-point for the optics, 72 empty bands) and 6.3 min (108 empty bands, k·p interpolation between the k-points) on 16 vCPUs (AMD EPYC).", "Together these used 3.0 vCPU-hours."]}}